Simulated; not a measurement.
{"formula": "PdP2", "space_group": "C2/c", "property": "point defect", "of": {"defect": "Se on P's site"}, "method": {"name": "HSE06 supercell at one k-point, with the atoms held where r²SCAN left them after a search in PBEsol, and corrected for its size", "program": "VASP 6.6.1, with our DFT code for the band gap and the permittivities, and pydefect 0.10.1 for the correction", "known_error": "Twenty donors' levels were 0.13 eV from measured ones on average, but the eight deeper than 0.1 eV were 0.3 off and the worst 1.2."}, "notes": ["Charges from +1 to −1 were calculated, in a supercell of 54 atoms whose images lie 10.0 Å apart. There, at one mean-value k-point, away from Γ, VASP relaxed eleven defect structures with PBEsol, and then, with r²SCAN, the best at each charge that the defect held. A relaxation stops, often at its first step in the second functional, once it is predicted to gain under 4 meV more in the first or 8 meV in the second, and that gain is counted. One that runs out of steps may have up to 50 meV left. The size correction (after Kumagai and Oba) uses a static permittivity of 18 to 21 by axis.", "Only the nearest neighbours are listed, so longer bonds may be left out.", "A shallow level's depth isn't the hybrid's own, since the model takes its mass and permittivity from the study in r²SCAN."], "caution": "Some of these results are doubtful; see the notes after them.", "values": {"host_band_gap_eV": 1.0, "stable_charges": [1, 0], "further_charges_may_be_stable": true, "transition_levels": [{"charges": "+1/0", "above_valence_band_eV": 1.0, "below_conduction_band_eV": 0.0, "kind": "shallow donor"}]}, "structure": {"cell": {"a": 6.894, "b": 5.864, "c": 5.887, "beta": 121.67}, "sites": [["Pd", "4c", 0.25, 0.25, 0], ["P", "8f", 0.1862, 0.1241, 0.334]], "relaxed_in": "r²SCAN", "starting_structure": "a calculated one from the Materials Project"}, "ground_state": {"method": "r²SCAN", "program": "our DFT code", "energy_above_hull_meV_per_atom": 0, "magnetic_order": "none"}, "notes_on_the_results": {"notes": ["VASP then ran HSE06 on three of the defect's structures and on the perfect cell, with the atoms held. Those are the states that were stable in r²SCAN or might become so, and the hybrid hasn't tested any other charge. The valence-band top is the perfect cell's highest level, moved by r²SCAN's step from its k-point to the true top, and the gap of 1.0 eV is HSE06's by our DFT code.", "As the Fermi level rises through the gap, the defect's charge goes from +1 to 0. (+1/0) is shallow: no deeper state of its electron was found, and a hydrogen-like model with a calculated band mass of 0.2 free-electron masses binds it by under 0.01 eV. No negative state was found to be stable in the gap (though the crossing (+1/−1) lies only 0.26 eV inside the conduction band).", "Counting from the valence-band top, the study from r²SCAN's energies, in the same gap, has (+1/0) shallow, under 0.01 eV from the conduction-band bottom by a hydrogen-like model.", "At a charge of +1, it has 2 P at 2.35 Å and 2 Pd at 2.44 Å, where P had 2 P at 2.22 Å and 2 Pd at 2.35 Å.", "This method can miss carriers that trap themselves on low-spin Co in its oxides, so it may miss one on Pd here, and a shallow level may in truth be deep. At a charge of −1 the extra electrons spread widely from each of the search's usual starting structures that settled in PBEsol, whose conduction band lies too low. So four distorted starting structures were relaxed again at a k-point where that band lies 0.32 eV higher. The lowest structure that kept those electrons localised gave no such state back at the usual k-point, with its atoms held. A DX centre isn't ruled out.", "The remaining notes are on the crystal's structure and ground state.", "At its size, the gap in r²SCAN is typically 20 to 40% too narrow, by our tests, and can be under half the real one."]}, "run_times": {"this_property": ["Our DFT code, r²SCAN single point (6 atoms, 100 k-points): 6 s on 4 vCPUs (AMD EPYC).", "Our DFT code, HSE06 single point with band energies (6 atoms, 150 k-points, bands at 10 k-points): 81 s on 16 vCPUs (AMD EPYC).", "Our DFT code, r²SCAN single point with band energies (6 atoms, 175 k-points, bands at 4 k-points): 6 s on 4 vCPUs (AMD EPYC).", "Our DFT code, r²SCAN DFPT Γ-point phonons, permittivity and Born charges with their ground state (6 atoms, 216 k-points, 405-point k-mesh for the density and further k-points of its own for the field's response): 43 s on 16 vCPUs (AMD EPYC).", "pydefect, finite-size charge corrections, 13 runs: 2 s each on 4 vCPUs, summing to 26 s.", "Its runs, timed or not, include those on the perfect crystal, and the semilocal search for the defect's structures."]}}